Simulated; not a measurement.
{"formula": "SrHfF6", "space_group": "P2_1/c", "property": "Seebeck coefficient against doping and temperature", "of": {"carriers": "holes"}, "method": {"name": "Boltzmann equation at a constant relaxation time, on HSE06's bands with spin–orbit coupling, as our own script fitted them to its levels and r²SCAN's", "program": "The DFT code and BoltzTraP2 26.3.1", "known_error": "In our only tests with gaps over 1 eV in r²SCAN, on three oxides and TiCoSb, whose gaps reach 2.2 eV, it fell short of all 14 measured coefficients, typically by a third."}, "notes": ["BoltzTraP2 interpolated the bands from 224 k-points that symmetry leaves distinct, and misses further points near the edges by about 2 meV.", "Each mass is that of one parabolic band with as many holes and the same conductivity or Seebeck coefficient.", "The values without an axis are for grains of all orientations side by side. In so low a symmetry the axes are the conductivity's principal ones, which are found anew at each doping and temperature.", "While one sign of carrier conducts, the coefficient depends on how the relaxation time changes with energy, and not on its length. The second set of values has scattering in proportion to the density of states, which in doped crystals missed measurements by more, nearly always falling short, and sometimes had the wrong sign.", "Doping only moves the Fermi level in the static crystal's bands, which is crude at 10²¹ per cm³. Phonon drag and polarons are left out, and whether the crystal can be so doped or so heated isn't calculated.", "The remaining notes are on the crystal's structure and ground state.", "A real form can lie above another if it is made at high pressure or temperature. DFT can also misrank two forms, as r²SCAN puts rutile above anatase, and hcp Co above bcc.", "The gap of a halide in r²SCAN is typically 25 to 35% too narrow, by our tests."], "caution": "Some of these results are doubtful; see the notes after them.", "values": {"net_doping_per_cm3": [1e+18, 1e+19, 1e+20, 1e+21], "seebeck_coefficient_microvolt_per_K": {"300 K": [819, 620, 422, 222], "600 K": [884, 686, 488, 290], "900 K": [915, 716, 518, 319]}, "seebeck_coefficient_with_scattering_by_density_of_states_microvolt_per_K": {"300 K": [917, 718, 520, 317], "600 K": [894, 696, 497, 293], "900 K": [894, 695, 497, 294]}, "seebeck_coefficient_by_axis_microvolt_per_K": {"best conducting": {"300 K": [814, 615, 416, 215], "600 K": [873, 675, 476, 279], "900 K": [903, 705, 506, 308]}, "second": {"300 K": [812, 613, 415, 213], "600 K": [872, 674, 476, 278], "900 K": [904, 706, 507, 309]}, "third": {"300 K": [849, 651, 454, 261], "600 K": [925, 727, 529, 331], "900 K": [946, 748, 549, 349]}}, "conductivity_over_relaxation_time_1e18_per_ohm_m_s": {"300 K": [0.00025, 0.0025, 0.025, 0.23], "600 K": [0.00021, 0.0021, 0.021, 0.21], "900 K": [0.00021, 0.0021, 0.021, 0.21]}, "conductivity_over_relaxation_time_by_axis_1e18_per_ohm_m_s": {"best conducting": {"300 K": [0.00032, 0.0032, 0.031, 0.29], "600 K": [0.00025, 0.0025, 0.025, 0.25], "900 K": [0.00023, 0.0023, 0.023, 0.23]}, "second": {"300 K": [0.00031, 0.0031, 0.031, 0.28], "600 K": [0.00024, 0.0024, 0.024, 0.24], "900 K": [0.00022, 0.0022, 0.022, 0.22]}, "third": {"300 K": [0.00012, 0.0012, 0.012, 0.11], "600 K": [0.00014, 0.0014, 0.014, 0.14], "900 K": [0.00016, 0.0016, 0.016, 0.17]}}, "fermi_level_below_the_valence_band_top_eV": {"300 K": [-0.22, -0.16, -0.1, -0.03], "600 K": [-0.45, -0.33, -0.21, -0.09], "900 K": [-0.7, -0.52, -0.34, -0.16]}, "conductivity_mass_in_electron_masses": {"300 K": [110, 110, 110, 120], "600 K": [130, 130, 130, 140], "900 K": [140, 140, 140, 140]}, "seebeck_mass_in_electron_masses": {"300 K": [12, 12, 12, 12], "600 K": [10, 10, 10, 10], "900 K": [8.7, 8.7, 8.7, 8.5]}, "highest_power_factor_over_relaxation_time_1e10_W_per_m_K2_s": {"300 K": 1.1, "600 K": 1.8, "900 K": 2.1}, "doping_at_that_power_factor_per_cm3": {"300 K": 1e+21, "600 K": 1e+21, "900 K": 1e+21}, "seebeck_coefficient_at_that_power_factor_microvolt_per_K": {"300 K": 222, "600 K": 290, "900 K": 319}, "gap_of_these_bands_eV": 9.47}, "structure": {"cell": {"a": 5.983, "b": 6.031, "c": 14.378, "beta": 99.05}, "sites": [["Sr", "4e", 0.1498, 0.0975, 0.1384], ["Hf", "4e", 0.3248, 0.1363, 0.4021], ["F", "4e", 0.1031, 0.6041, 0.911], ["F", "4e", 0.1079, 0.2115, 0.7935], ["F", "4e", 0.1347, 0.1383, 0.9619], ["F", "4e", 0.405, 0.4988, 0.7836], ["F", "4e", 0.4127, 0.1067, 0.5534], ["F", "4e", 0.4281, 0.644, 0.5916]], "relaxed_in": "r²SCAN", "starting_structure": "a measured one from the Crystallography Open Database"}, "ground_state": {"method": "r²SCAN", "program": "dft", "energy_above_hull_meV_per_atom": 15, "magnetic_order": "none"}, "notes_on_the_results": {"notes": ["The holes are so heavy that they may hop rather than move in bands, which the calculation assumes.", "The bands are r²SCAN's, corrected by a fit to HSE06's own levels at 58 k-points. Near the edges the fit misses a point that is left out of it by about 17 meV, on average.", "The bands have a gap of 9.47 eV, against a gap of 8.12 eV in r²SCAN with spin–orbit coupling.", "Within 0.3 eV of their top, the valence bands have maxima at the zone-boundary point k = (0.5, 0, 0) (one valley), at the zone-boundary point k = (0, 0.5, 0) (one valley, 0.01 eV lower), at the zone-boundary point k = (0.5, 0, −0.5) (one valley, 0.01 eV lower), at Γ (one valley, 0.05 eV lower) and further off at other points. Here k is in the reciprocal axes of the conventional cell. Near the conduction band's bottom the fit misses one of HSE06's own levels by 89 meV. Valleys with a barrier of under 15 meV between them count as one.", "The highest power factor is sought among the dopings of 10¹⁷ to 10²¹ per cm³ that give the coefficient the carriers' own sign, and leave the Fermi level within 0.5 eV of the gap. At 300, 600 and 900 K it is still rising at one of those limits.", "The remaining notes are on the crystal's structure and ground state.", "The crystal lies 15 meV per atom above another structure of this formula, one from OQMD in space group Cmme."]}, "run_times": {"this_property": ["r²SCAN+SOC single point with band energies, 9 runs (32 atoms, 24 k-points): from 36 s (bands at 5 k-points) to 2.2 min (bands at 49 k-points) on 16 vCPUs, summing to 12 min.", "Gaussian-process model of a hybrid's correction to the bands, 5 runs: 1 to 4 s each on 4 vCPUs (AMD EPYC), summing to 12 s.", "HSE06+SOC single point with band energies, 9 runs (32 atoms, 9 k-points, bands at 6 k-points, light settings): 2.5 to 4.6 min each on 32 vCPUs (Intel Xeon), summing to 31 min.", "BoltzTraP2, band interpolation and Boltzmann transport (32 atoms, 48 bands, 224 irreducible k-points): 21 s on 4 vCPUs (AMD EPYC).", "BoltzTraP2, band interpolation and search for valleys (32 atoms, 48 bands, 224 irreducible k-points): 9 s on 4 vCPUs (AMD EPYC).", "Together these used 20 vCPU-hours."]}}